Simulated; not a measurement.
{"film": "amorphous In–Zn oxide (In:Zn = 1:3)", "defect": "one H in an oxygen vacancy", "series": "Single H atoms in oxygen vacancies in amorphous In–Zn oxide (In:Zn = 1:3), from site to site", "method": "Plane-wave PAW DFT in our DFT code, at the one k-point (¼, ¼, ¼) and at the film's own fixed lattice. r²SCAN found the structures, with the middle of a smooth cutoff at 330 eV in the searches and then at 540 eV. HSE06, DD-PBE0 and HISS are single points at those structures, at 510 eV. DD-PBE0 has 1/ε∞ = 0.252 of exact exchange, by the film's calculated ε∞, and HISS is a double range-separated hybrid. An even number of electrons was relaxed without spin, and then tested for a lower magnetic state in r²SCAN, but in the hybrids only at saddles with a narrow gap. \"HSE06, relaxed\" is no single point, but has each structure converged again in HSE06. At each charge DFT relaxed starting structures about the site, and for a full shell that stayed there a learned potential proposed more. The lowest form at the site was taken, which needn't be the lowest in the cell. Where hops were searched, it then settled, step by step, into any lower minimum that it reaches with its electrons kept, either over less than 0.2 eV or, if that minimum is no hop away, by a way no higher than its lowest hop. Values are for the settled form unless they say otherwise. Only forms with the H on metal were searched, and a hydroxyl beside trapped electrons may lie lower. Further electrons count as the defect's if a metal within 4.2 Å of the H has a good share of them, so their trap may be a new bond beside it. Some starts at −1 moved metals or an O by 1 to 3 Å to make room for one, and how fast such a form arises is unknown. The learned potential followed up only the first round of those starts, and only where that gave a new or lower form. A formation energy has the Fermi level at the conduction edge, counts O from ½O₂ and H from ½H₂ at rest, and has Kumagai and Oba's correction for a charge's images. A level (q/q′) is the Fermi level at which those charges tie. Levels are counted from the same method's conduction edge in the perfect cell, with its atoms at rest, so a negative one is in the gap and a positive one in the band. That edge is at Γ, from a 2×2×2 mesh. Electrons that spread over more than a quarter of the atoms are the band's, and give no value. Atoms' shares and charges, lengths and harmonic wavenumbers are r²SCAN's. A free energy adds the ideal gas and three modes for each atom that comes or goes, and no other change in the film's vibrations or edges. To see whether the glass itself had relaxed, each full shell's form was undone, with any missing O put back in the best of up to 25 holes. A form one hop away wasn't, and may include such a gain. It's the end of one of the lowest few hops, and others may end lower. In, Ga and Zn count as bonded to O within 2.65, 2.35 and 2.5 Å, and to H within 2.45, 2.2 and 2.25. A bond to O is broken or made if it passes that by 0.15 Å on both sides. Coordinates are in Å from the O, the vacant site, the H or the middle of two H.", "film's_making": "The film is modelled by 7 cubic, periodic and stoichiometric cells of 153 atoms, with no surface and no hydrogen of their own. A learned potential cooled each from a melt, at 30 K/ps from 1,900 to 700 K, at no pressure. Most compositions were cooled more slowly, but those like this one then tend to crystallise. 3 more of this film's cells were dropped for beginning to crystallise. r²SCAN relaxed the cells to zero pressure, though a cube keeps a shear stress of about 1 GPa, and aged them: it put a vacancy (neutral, and +2) or a proton at each O, or a hydride beside each metal atom, relaxed, undid that and relaxed again, and kept any form that was over 0.04 eV lower with no O–O or metal–metal bond. A wider search can still find lower ones. A sputtered or ALD film isn't made so, and its structure may differ.", "known_errors": "At 34 sites r²SCAN's search was repeated with twice the effort and another seed. Of their 60 forms, 49 kept their energy within 0.05 eV. Seven came out lower, by up to 0.4 eV (about 30% of r²SCAN's gap), and four higher, by up to 0.75. Forms in five compositions were relaxed again in cells eight times as large, in r²SCAN at the lower cutoff and with no new search. Some bare vacancies then gave their electrons to the band, and fell by 0.4 to 1.5 eV (30% of r²SCAN's gap or more), so the small cell can hold forms that a film wouldn't. They were all three neutral ones whose filled level lay within 0.3 eV of the conduction edge, three of 13 from there to 0.7, and seven of nine at +1 within 0.6, but none of 13 deeper forms. With electrons kept at the defect, 39 levels moved by 0.05 eV (root mean square; 4% of that gap), and 81 formation energies by 0.06, but 20 others, in which more than five atoms move over 0.5 Å, by 0.18 (15%). At the same structures, 16 r²SCAN levels differed in VASP by 0.04 eV, and 40 formation energies by 0.07 (root mean squares; 3 and 5% of the gap). From each method's conduction edge, 29 levels lay on average 0.57 eV higher in r²SCAN than in the RPA with G₀W₀'s edge, and 0.40 higher in HSE06 (19 and 14% of G₀W₀'s gap). DD-PBE0's and HISS's differed from the RPA's by 2 and 5% of it (root mean squares), though their gaps are 17% wider. Those tests were made before starts that rearrange the film were added at −1. With about twice the starts, that form's energy then stayed within 0.05 eV at 11 of 16 sites, fell at two, by up to 0.7 eV (about half of r²SCAN's gap), and rose at three, by up to 0.5. In cells eight times as large, 20 forms with two electrons trapped beside one H were relaxed again too. Five of the nine whose filled level lay over r²SCAN's conduction edge or within 0.3 eV of it gave them to the band, but none of 11 deeper ones. With their electrons kept, their levels moved by 0.05 eV (root mean square; 3% of r²SCAN's gap). ", "lab_check": "We found no measured thermodynamic level or formation energy of this defect in an amorphous film, so those and their trends with composition are unchecked. In crystalline ZnO, r²SCAN makes H on an O site a shallow donor, as is observed. Five of hydrogen's harmonic wavenumbers in crystalline ZnO and In₂O₃ were 5.3% from measured ones in r²SCAN (root mean square, with the stretches' anharmonicity taken out), which just misses our bar of 5%. This defect's two were 8% low and 5% high. HSE06's gap of amorphous InGaZnO₄ is 21% under measured ones, and DD-PBE0's and HISS's are 8 to 9% over.", "cell": {"atoms": "In18 Zn54 O81", "side_Å": 12.27, "film's_density_g/cm³": 6.03}, "site": "cell 2, site 113 (In2Zn2), an O that was chosen at random, apart from its cell's others", "that_O_in_the_perfect_film": {"its_metals_(and_how_many_O_each_has)": "Zn at 1.94 Å (4 O), In at 2.11 Å (5 O), Zn at 2.15 Å (5 O), In at 2.18 Å (6 O)", "Bader_charge_e": -1.28, "electron's_potential_energy_over_the_mean_at_O_eV": 0.14, "atoms_within_3.5_Å_xyz": "O 0.00 0.00 0.00; Zn 0.73 -1.58 -0.85; In -0.87 -0.10 1.92; Zn -1.44 -0.15 -1.60; In 1.21 1.80 0.20; O -0.36 2.06 1.72; O 0.24 -0.71 -2.64; O -2.64 0.86 -0.33; O 2.68 0.53 1.29; Zn -1.64 2.55 0.16; O -2.18 -1.69 1.37; O 2.65 -1.14 -1.10; O -0.16 3.00 -1.05; O 0.00 -3.29 -0.35; Zn 2.85 -1.44 1.06; O 0.66 -0.10 3.35; O 2.59 1.71 -1.46; O -2.18 -1.94 -1.84"}, "cell's_gap_eV": {"r²SCAN": 0.87, "HSE06": 1.97, "DD-PBE0": 2.68, "HISS": 2.86, "HSE06, relaxed": 2.02}, "calculated_static_permittivity_in_the_correction": 13.3, "charges": [{"charge": "+1", "starting_structures": "28", "hydrogen_is": "H on metal", "hydrogen": [{"nearest_O_Å": 2.663, "its_metals": "Zn at 1.69 Å (3 O), In at 1.87 Å (4 O)", "Bader_charge_e": -0.46}], "from_the_chosen_site_Å": 0.53, "film's_change": {"furthest_move": "Zn by 0.94 Å", "move_over_0.5_Å": "1 Zn", "bonds_broken": "1 Zn–O", "bonds_made": "2 Zn–O"}, "atoms_within_3.5_Å_xyz": "H 0.00 0.00 0.00; Zn 0.50 -1.16 -1.12; In -0.99 0.17 1.58; In 1.19 2.37 -0.07; O -0.49 2.30 1.26; O 0.10 -0.21 -2.78; O 2.48 0.90 0.93; O -2.31 -1.39 1.01; O 2.45 -0.80 -1.37; Zn -1.74 0.25 -2.41; O -2.62 1.16 -0.86; Zn 2.70 -1.12 0.70; O -0.15 -2.93 -0.70; O 0.52 0.29 3.03; O 1.58 -2.49 1.37; Zn -1.76 2.88 -0.28; Zn -1.38 -3.04 0.91", "H's_wavenumbers_cm⁻¹": [1645, 785, 547], "formation_energy_eV": {"r²SCAN": 2.6, "HSE06": 2.61, "DD-PBE0": 2.93, "HISS": 3.26, "HSE06, relaxed": 2.61}, "of_which_the_images'_correction_in_r²SCAN_eV": 0.1, "to_add_for_a_free_energy_eV": {"for its O, against 0.2 bar of O₂": {"100 °C": -0.39}, "for its H, against 0.05 bar of H₂": {"100 °C": 0.3}, "note": "Those two gases can't be in equilibrium together. In H₂, water sets a far lower potential for O, which wasn't calculated."}}, {"charge": "0", "starting_structures": "8, of which 8 gave electrons to the conduction band", "no_form": "r²SCAN found none here, and the hybrids weren't tried."}, {"charge": "−1", "starting_structures": "127, of which 101 gave electrons to the conduction band and 2 went to another place or bonding", "hydrogen_is": "H on metal", "hydrogen": [{"nearest_O_Å": 2.612, "its_metals": "Zn at 1.68 Å (3 O), In at 1.91 Å (5 O)", "Bader_charge_e": -0.47}], "trapped_electrons": {"of_the_highest_filled_level": "Zn with 3 O has 16% (and gains 0.50 e), In with 4 O has 12% (and gains 0.43 e), Zn with 4 O has 6% (and gains 0.14 e)", "closest_of_those_metals": "Zn–In at 2.74 Å, against 3.28 in the perfect film"}, "from_the_chosen_site_Å": 0.47, "film's_change": {"furthest_move": "O by 1.79 Å", "move_over_0.5_Å": "1 O and 1 Zn", "bonds_broken": "1 In–O and 2 Zn–O", "bonds_made": "1 In–O and 4 Zn–O"}, "atoms_within_3.5_Å_xyz": "H 0.00 0.00 0.00; Zn 0.62 -1.15 -1.07; In -0.69 -0.18 1.77; In 1.32 2.25 -0.02; O -0.32 2.23 1.32; O 2.52 0.64 0.91; O 0.20 -0.28 -2.77; O -2.50 1.13 -0.87; O -2.26 -1.49 1.02; Zn -1.62 0.21 -2.40; O 0.00 -2.94 -0.66; O 2.58 -0.85 -1.42; O 0.23 -2.16 2.25; Zn -1.58 2.77 -0.18; Zn 2.80 -1.44 0.62; O 0.72 0.45 3.21; Zn -1.16 -3.10 1.03", "H's_wavenumbers_cm⁻¹": [1530, 874, 632], "trapped_electrons'_Kohn–Sham_level_eV": {"r²SCAN": 0.18, "HSE06": -0.33, "DD-PBE0": -0.98, "HISS": -0.76, "HSE06, relaxed": -0.42}, "formation_energy_eV": {"r²SCAN": 5.28, "HSE06": 5.04, "DD-PBE0": 4.75, "HISS": 5.23, "HSE06, relaxed": 5.0}, "of_which_the_images'_correction_in_r²SCAN_eV": 0.07, "to_add_for_a_free_energy_eV": {"for its O, against 0.2 bar of O₂": {"100 °C": -0.39}, "for its H, against 0.05 bar of H₂": {"100 °C": 0.3}, "note": "Those two gases can't be in equilibrium together. In H₂, water sets a far lower potential for O, which wasn't calculated."}}], "level_(+1/−1)_from_the_conduction_edge_eV": {"r²SCAN": 1.34, "HSE06": 1.21, "DD-PBE0": 0.91, "HISS": 0.99, "HSE06, relaxed": 1.2}, "stable_charge_at_the_conduction_edge,_before_any_hop": {"r²SCAN": "+1", "HSE06": "+1", "DD-PBE0": "+1", "HISS": "+1", "HSE06, relaxed": "+1"}, "those_methods_agree_on_it": true, "formation_energy_of_this_site's_vacancy_with_no_H,_before_any_settling_elsewhere,_by_charge_eV": {"+2": {"r²SCAN": 2.78, "HSE06": 2.98, "DD-PBE0": 3.62, "HISS": 4.02, "HSE06, relaxed": 3.02}, "0": {"r²SCAN": 3.44, "HSE06": 3.24, "DD-PBE0": 3.26, "HISS": 3.77, "HSE06, relaxed": 3.21}}, "energy_of_filling_it_from_H₂,_for_each_H,_with_electrons_at_the_conduction_edge_eV": {"from charge 0 to +1": {"r²SCAN": -0.85, "HSE06": -0.62, "DD-PBE0": -0.33, "HISS": -0.51, "HSE06, relaxed": -0.6}, "from charge +2 to +1": {"r²SCAN": -0.18, "HSE06": -0.37, "DD-PBE0": -0.69, "HISS": -0.76, "HSE06, relaxed": -0.41}}, "notes": ["At charge −1, in r²SCAN, the highest filled level lies over the conduction edge or within 0.3 eV of it, so in a larger cell the band may take its electrons."], "note_on_the_runs": "A run of rough relaxations has up to four, with the time of all and the steps of the longest.", "run_times": ["rough r²SCAN relaxations of a search, in our DFT code, 21 runs (153 atoms): 42 to 590 s each on 8 vCPUs (AMD EPYC, Intel Xeon).", "relaxations with a learned potential, and not DFT, 2 runs (153 atoms): 6 s each on one shared H100.", "rough r²SCAN relaxations of a search, in our DFT code, 53 runs (153 atoms): 102 to 1,577 s each on 4 vCPUs (AMD EPYC, AMD EPYC 9755, Intel Xeon).", "r²SCAN relaxation and single point, in our DFT code, 3 runs (153 atoms): 157 to 248 s each on 8 vCPUs (AMD EPYC, AMD EPYC 9755).", "single points in HSE06, DD-PBE0, HISS, with the search for lower states, in our DFT code (153 atoms): 716 s on 16 vCPUs (AMD EPYC).", "HSE06 relaxation and single point, in our DFT code (153 atoms): 420 s on 16 vCPUs (AMD EPYC).", "single points in HSE06, DD-PBE0, HISS, with the search for lower states, in our DFT code, 2 runs (153 atoms): 33 to 34 s each on one H200.", "HSE06 relaxation and single point, in our DFT code, 2 runs (153 atoms): 19 to 20 s each on one H200.", "r²SCAN force constants by finite differences, in our DFT code, 3 runs (153 atoms): 169 to 237 s each on 8 vCPUs (AMD EPYC, AMD EPYC 9755, Intel Xeon).", "single points in HSE06, DD-PBE0, HISS, with the search for lower states, in our DFT code (153 atoms): 40 s on one H100.", "HSE06 relaxation and single point, in our DFT code (153 atoms): 22 s on one H100.", "the molecule O₂ in each method, in our DFT code (2 atoms): 72 s on one H200.", "the molecule H₂ in each method, in our DFT code (2 atoms): 55 s on one H200.", "r²SCAN relaxation and single point, in our DFT code (153 atoms): 11 s on one H200.", "single points in r²SCAN, HSE06, DD-PBE0, HISS, with the search for lower states, in our DFT code (153 atoms): 89 s on one H200.", "single points in HSE06, with the search for lower states, in our DFT code (153 atoms): 28 s on one H200."]}